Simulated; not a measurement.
{"formula": "AgCuTiSe3", "space_group": "P2_1/m", "property": "spin–orbit splittings at the band edges", "method": {"name": "r²SCAN with spin–orbit coupling", "program": "dft", "known_error": "In our tests on 11 semiconductors with no atom heavier than tellurium, r²SCAN's split-off energies were typically 5% under the measured ones (in Carrier and Wei, arXiv:cond-mat/0403409), while its gaps are usually too narrow, and its spin splittings have had only one test against measurement (Sakano et al., arXiv:1205.3005)."}, "notes": ["The bands, and so the gap, were made self-consistent with spin–orbit coupling, with no atom moved.", "The crystal has an inversion, which with time reversal keeps every level twofold, so no band's spins are split.", "Coordinates of k are in the reciprocal axes of the conventional cell.", "The remaining notes are on the crystal's structure and ground state.", "r²SCAN puts Cu's and Ag's filled d levels too high, so such a compound's gap is typically 0.6 to 1.1 eV too narrow, and can close."], "structure": {"cell": {"a": 8.539, "b": 3.679, "c": 8.394, "beta": 106.17}, "sites": [["Ag", "2e", 0.1318, 0.25, 0.103], ["Cu", "2e", 0.8938, 0.25, 0.4258], ["Ti", "2e", 0.3316, 0.25, 0.8034], ["Se", "2e", 0.0215, 0.25, 0.7283], ["Se", "2e", 0.6104, 0.25, 0.3755], ["Se", "2e", 0.6528, 0.25, 0.9609]], "relaxed_in": "r²SCAN", "starting_structure": "a calculated one from the Alexandria database"}, "values": {"r²SCAN_gap_without_the_coupling_eV": 0.25, "r²SCAN_gap_with_the_coupling_eV": 0.24, "valence_top_at": "near k = (0.49, 0, −0.46)", "conduction_bottom_at": "near k = (0.19, 0, 0.25)", "valence_spin_splitting_meV": 0, "valence_spin_splitting_coefficient_α_eV_Å": 0, "conduction_spin_splitting_meV": 0, "conduction_spin_splitting_coefficient_α_eV_Å": 0}, "ground_state": {"method": "r²SCAN", "program": "dft", "energy_above_hull_meV_per_atom": 46, "magnetic_order": "none"}, "notes_on_the_results": {"notes": ["Without the coupling, neither edge is a threefold level that lies clear of the other bands, so no split-off energy is given."]}, "run_times": {"this_property": ["r²SCAN+SOC single point with band energies (12 atoms, 70 k-points, with a search for the band edges over many further k-points): 74 s on 16 vCPUs (Intel Xeon)."]}}